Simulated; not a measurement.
{"material": "NbPtSi on AlN(0001)", "family": "contacts to nitride semiconductors", "design": {"semiconductor": "AlN", "face": "(0001)", "contact": "NbPtSi"}, "name": "NbPtSi on AlN(0001)", "semiconductor": "AlN", "semiconductor_face": "(0001)", "contact": "NbPtSi", "contact_structure": "relaxed from COD 1522281", "contact_space_group": "Pnma", "spin": "none, so any magnetic order is left out", "terminating_element": null, "segregated_element": null, "method": "Periodic cells of alternating semiconductor and contact, each with two interfaces and its own orientation of the contact, which takes the strain. The learned potential PET-MAD chose each cell's endings and arrangement. Our DFT code then relaxed all but the semiconductor's middle in r²SCAN (PAW, 480 eV). A barrier joins r²SCAN's Fermi level to the bulk's HSE06 band edges through the electrostatic potential in that middle, with spin–orbit coupling in the valence edge. It is the named face's, and the interface energy is the mean of that face's and the opposite one's. The interface energy is against the bulk semiconductor and the strained contact, whose strain energy is the learned potential's, at the chemical potentials given, which are in the middle of any range that is left free, and against the pure element for any added atoms. That with no reservoir has each cell at the potentials that favour it least, of those that the two crystals allow. A relaxation has settled once its forces are under 0.12 eV/Å and the next step promises under 0.03 eV, or once they are under 0.35 eV/Å and two steps have gained under 0.03 eV.", "check_against_measurements": {"summary": "This method failed its comparison with measurements on such contacts. Against published electron barriers of 13 contacts on GaN and AlN, it was 1.16 eV off (root mean square), though studies of n-type and p-type layers differ by more than that among themselves. Within one study, the difference between two contacts was 1.00 eV off, which is worse than the 0.42 eV of predicting none. AlGaN₂, BN, most compounds and interface energies are unchecked. That comparison came before the search was made to favour stoichiometric faces, and a rerun of most of its cases was still worse than predicting none. The calculated gaps of GaN and AlN are 3.15 and 5.61 eV, against a measured 3.43 (Liu et al., MRS Proceedings) and 6.02 (Physical Review B 82, 075208, 2010). So these values are this method's, and aren't known to be a real contact's.", "properties": {}}, "notes": ["with one cell, the barrier is that of the arrangement found, and another search could give a different one", "on this polar face the barrier is rough, as the potential's slope in the semiconductor's middle is followed in a straight line to the face", "every interface is clean and at 0 K; the search lets the outer 3 to 4 Å of each crystal mix, which for a reactive metal can take up most or all of the contact, as that may be only 11 Å thick", "the search is short and can miss the lowest arrangement, and the barriers have no image lowering or band bending", "the k-mesh is shifted to leave out the zone's centre, so states at a band's very edge aren't sampled; a negative barrier means that the Fermi level lies in the band, and its size is rough", "VASP supplied the band edges' small steps from the k-mesh to the true extrema, and the spin–orbit shift", "in choosing the cells, any more or less N than a stoichiometric face has was priced at whichever end of the semiconductor's range of chemical potentials favours it least", "the search could add or remove outer atoms, so the element that meets the contact needn't be the one that usually ends this face"], "electron_barrier_eV": 2.82, "hole_barrier_eV": 2.79, "hse06_band_gap_eV": 5.61, "interface_energy_J_per_m2": 2.49, "interface_energy_with_no_reservoir_J_per_m2": 2.8, "values_are": "means over the cells", "cells_without_a_result": 0, "barrier_standard_error_eV": 0.27, "barrier_standard_error_is": "from the 0.27 eV by which such a contact's cells usually scatter", "chemical_potentials_against_the_elements_eV": {"Al": -1.63, "N": -1.63, "Nb": -0.86, "Pt": -0.86, "Si": -0.86}, "cells": [{"contact_face": "(001)", "contact_strains_percent": [-3.9, -6.1], "area_angstrom2": 66.8, "formula": "Al72N72Nb27Pt29Si28", "electron_barrier_eV": 2.82, "hole_barrier_eV": 2.79, "interface_energy_J_per_m2": 2.49, "rough_electron_barrier_at_the_opposite_face_eV": 2.21, "k_mesh": [4, 4, 1], "largest_force_eV_per_angstrom": 0.061, "relaxation_settled": true, "thickest_mixed_layer_angstrom": 0.0, "contact_atoms": 84, "contact_atoms_over_3.6_angstrom_from_the_semiconductors": 64, "structure_from_the_learned_potential": {"lattice_angstrom": [[6.212, 0.0, 0.0], [0.0, 10.759, 0.0], [-1.824, -3.349, 41.573]], "species": ["Nb", "Nb", "Nb", "Si", "Si", "Si", "Pt", "Pt", "Pt", "Pt", "Pt", "Pt", "Nb", "Si", "Nb", "Nb", "Si", "Si", "Si", "N", "N", "N", "N", "N", "N", "N", "N", "Al", "Al", "Al", "Al", "Al", "Al", "Al", "Al", "N", "N", "N", "N", "N", "N", "N", "N", "Al", "Al", "Al", "Al", "Al", "Al", "Al", "Al", "N", "N", "N", "N", "N", "N", "N", "N", "Al", "Al", "Al", "Al", "Al", "Al", "Al", "Al", "N", "N", "N", "N", "N", "N", "N", "N", "Al", "Al", "Al", "Al", "Al", "Al", "Al", "Al", "N", "N", "N", "N", "N", "N", "N", "N", "Al", "Al", "Al", "Al", "Al", "Al", "Al", "Al", "N", "N", "N", "N", "N", "N", "N", "N", "Al", "Al", "Al", "Al", "Al", "Al", "Al", "Al", "N", "N", "N", "N", "N", "N", "N", "N", "Al", "Al", "Al", "Al", "Al", "Al", "Al", "Al", "N", "N", "N", "N", "N", "N", "N", "N", "Al", "Al", "Al", "Al", "Al", "Al", "Al", "Al", "N", "N", "N", "N", "N", "N", "N", "N", "Al", "Al", "Al", "Al", "Al", "Al", "Al", "Al", "Pt", "Pt", "Pt", "Pt", "Pt", "Si", "Si", "Si", "Nb", "Nb", "Nb", "Nb", "Nb", "Nb", "Si", "Si", "Si", "Pt", "Pt", "Pt", "Pt", "Pt", "Pt", "Si", "Si", "Si", "Nb", "Nb", "Nb", "Nb", "Nb", "Nb", "Si", "Si", "Si", "Pt", "Pt", "Pt", "Pt", "Pt", "Pt", "Si", "Si", "Si", "Nb", "Nb", "Nb", "Nb", "Nb", "Nb", "Si", "Si", "Si", "Pt", "Pt", "Pt", "Pt", "Pt", "Pt", "Si", "Si", "Si", "Nb", "Nb", "Nb"], "cartesian_positions_angstrom": [[2.623, 3.558, -14.859], [2.633, 7.209, -14.843], [2.528, -0.002, -14.698], [0.805, 5.378, -14.731], [0.629, 1.63, -14.502], [0.632, 9.123, -14.484], [4.6, 5.378, -14.414], [4.517, 1.749, -13.921], [4.526, 9.02, -13.901], [0.23, 3.648, -13.232], [0.245, 7.099, -13.219], [0.148, 10.766, -12.48], [2.699, 5.39, -12.418], [3.857, 0.026, -12.33], [2.116, 8.678, -12.344], [2.068, 2.056, -12.34], [4.388, 7.506, -12.018], [4.354, 3.225, -12.004], [5.547, 5.366, -11.9], [3.23, 0.004, -10.534], [1.606, 2.627, -10.276], [0.046, 0.01, -10.264], [1.598, 8.124, -10.273], [4.662, 8.013, -10.281], [4.666, 2.746, -10.255], [6.1, 5.37, -10.193], [2.97, 5.372, -10.182], [4.742, 9.831, -9.734], [0.021, 1.794, -9.721], [1.586, 9.899, -9.711], [0.059, 7.202, -9.681], [1.479, 4.415, -9.653], [3.155, 1.787, -9.646], [3.06, 7.154, -9.626], [4.528, 4.511, -9.548], [4.668, 9.856, -7.844], [1.59, 9.888, -7.825], [6.204, 1.797, -7.815], [0.015, 7.181, -7.796], [3.126, 1.77, -7.79], [1.514, 4.463, -7.77], [3.107, 7.174, -7.753], [4.624, 4.482, -7.71], [0.012, 0.006, -7.204], [4.667, 8.068, -7.176], [1.545, 2.672, -7.174], [1.56, 8.088, -7.173], [3.131, 10.747, -7.164], [6.196, 5.386, -7.152], [4.669, 2.68, -7.148], [3.062, 5.38, -7.14], [0.003, -0.004, -5.308], [3.115, -0.006, -5.286], [1.555, 2.68, -5.287], [6.207, 5.384, -5.272], [4.66, 2.682, -5.272], [3.093, 5.381, -5.264], [1.552, 8.078, -5.287], [4.661, 8.074, -5.289], [4.666, 9.86, -4.672], [1.554, 9.864, -4.674], [6.214, 1.786, -4.673], [4.653, 4.483, -4.671], [3.106, 1.789, -4.669], [1.545, 4.478, -4.668], [6.212, 7.177, -4.671], [3.104, 7.177, -4.673], [4.659, 9.863, -2.781], [1.553, 9.863, -2.781], [6.212, 1.793, -2.781], [4.659, 4.483, -2.781], [3.106, 1.793, -2.781], [1.553, 4.483, -2.781], [6.212, 7.173, -2.781], [3.106, 7.173, -2.781], [0.0, 0.0, -2.193], [3.106, 0.0, -2.193], [1.553, 2.69, -2.193], [6.212, 5.38, -2.193], [4.659, 2.69, -2.193], [3.106, 5.38, -2.193], [1.553, 8.069, -2.193], [4.659, 8.069, -2.193], [0.0, 0.0, -0.294], [3.106, 0.0, -0.294], [1.553, 2.69, -0.294], [6.212, 5.38, -0.294], [4.659, 2.69, -0.294], [3.106, 5.38, -0.294], [1.553, 8.069, -0.294], [4.659, 8.069, -0.294], [4.659, 9.863, 0.294], [1.553, 9.863, 0.294], [6.212, 1.793, 0.294], [4.659, 4.483, 0.294], [3.106, 1.793, 0.294], [1.553, 4.483, 0.294], [6.212, 7.173, 0.294], [3.106, 7.173, 0.294], [4.659, 9.863, 2.193], [1.553, 9.863, 2.193], [6.212, 1.793, 2.193], [4.659, 4.483, 2.193], [3.106, 1.793, 2.193], [1.553, 4.483, 2.193], [6.212, 7.173, 2.193], [3.106, 7.173, 2.193], [0.0, 0.0, 2.781], [3.106, 0.0, 2.781], [1.553, 2.69, 2.781], [6.212, 5.38, 2.781], [4.659, 2.69, 2.781], [3.106, 5.38, 2.781], [1.553, 8.069, 2.781], [4.659, 8.069, 2.781], [0.003, 0.007, 4.677], [3.104, 0.006, 4.687], [1.552, 2.695, 4.688], [6.216, 5.371, 4.69], [4.662, 2.691, 4.694], [3.102, 5.372, 4.696], [1.55, 8.066, 4.683], [4.658, 8.066, 4.683], [4.665, 9.868, 5.242], [1.548, 9.862, 5.252], [6.218, 1.796, 5.272], [4.661, 4.484, 5.272], [3.101, 1.805, 5.267], [1.551, 4.476, 5.29], [6.21, 7.162, 5.257], [3.103, 7.168, 5.256], [4.672, 9.876, 7.136], [1.548, 9.856, 7.16], [6.205, 7.154, 7.163], [3.098, 1.815, 7.18], [3.1, 7.168, 7.168], [4.663, 4.491, 7.188], [0.014, 1.795, 7.191], [1.551, 4.47, 7.239], [3.114, 0.005, 7.681], [4.66, 8.087, 7.695], [4.668, 2.693, 7.747], [1.536, 8.059, 7.712], [3.116, 5.384, 7.75], [0.001, 0.001, 7.748], [6.203, 5.38, 7.784], [1.55, 2.67, 7.822], [3.11, 0.008, 9.566], [4.653, 8.112, 9.582], [4.678, 2.697, 9.635], [1.51, 8.048, 9.632], [0.024, 10.741, 9.686], [3.135, 5.391, 9.701], [6.209, 5.381, 9.743], [1.553, 2.66, 9.844], [1.593, 9.848, 10.142], [3.119, 7.267, 10.205], [3.192, 1.75, 10.283], [4.633, 9.889, 10.295], [1.562, 4.5, 10.262], [6.145, 7.202, 10.281], [4.681, 4.441, 10.366], [6.122, 1.74, 10.422], [2.888, 5.769, 12.231], [2.924, 9.308, 12.333], [4.535, 0.896, 12.416], [5.184, 7.6, 12.642], [4.539, 3.658, 12.827], [2.27, 0.742, 13.003], [1.508, 7.539, 12.963], [2.209, 3.631, 13.198], [0.174, 9.921, 13.204], [0.234, 5.317, 13.588], [0.315, 2.086, 13.82], [3.547, 5.669, 14.875], [3.482, 2.038, 15.021], [3.535, 9.214, 14.954], [5.361, 7.446, 15.089], [5.33, 0.217, 15.253], [5.293, 3.848, 15.333], [1.504, 7.441, 15.432], [1.546, 0.18, 15.59], [1.551, 3.888, 15.703], [5.829, 9.162, 16.806], [5.818, 2.016, 16.816], [5.831, 5.703, 16.781], [1.971, 9.176, 17.206], [1.971, 2.014, 17.224], [1.994, 5.704, 17.187], [3.821, 7.436, 17.467], [3.818, 0.22, 17.508], [3.819, 3.854, 17.554], [0.736, 7.419, 18.901], [0.719, 0.224, 18.857], [0.711, 3.853, 18.824], [5.096, 9.197, 19.146], [5.106, 2.034, 19.176], [5.096, 5.641, 19.135], [2.729, 9.198, 19.569], [2.719, 2.032, 19.565], [2.725, 5.636, 19.563], [4.619, 7.414, 20.75], [4.622, 0.228, 20.735], [4.621, 3.845, 20.721], [2.255, 7.415, 21.17], [2.242, 0.232, 21.135], [2.238, 3.839, 21.117], [0.403, 9.189, 21.425], [0.416, 2.039, 21.453], [0.401, 5.64, 21.418], [3.519, 9.178, 22.821], [3.509, 2.04, 22.729], [3.521, 5.643, 22.818], [5.368, 7.406, 23.113], [5.349, 0.196, 23.078], [5.351, 3.872, 23.076], [1.521, 7.407, 23.515], [1.521, 0.178, 23.48], [1.522, 3.889, 23.473], [5.843, 9.181, 24.725], [5.842, 2.035, 24.557], [5.844, 5.636, 24.736], [1.985, 9.168, 25.176], [2.011, 2.035, 24.925], [1.986, 5.648, 25.183], [3.816, 7.408, 25.398], [3.822, 0.158, 25.344], [3.821, 3.91, 25.35]]}, "structure_relaxed_in_r2scan": {"lattice_angstrom": [[6.212, 0.0, 0.0], [0.0, 10.759, 0.0], [-1.821, -3.332, 41.559]], "species": ["Nb", "Nb", "Nb", "Si", "Si", "Si", "Pt", "Pt", "Pt", "Pt", "Pt", "Pt", "Nb", "Si", "Nb", "Nb", "Si", "Si", "Si", "N", "N", "N", "N", "N", "N", "N", "N", "Al", "Al", "Al", "Al", "Al", "Al", "Al", "Al", "N", "N", "N", "N", "N", "N", "N", "N", "Al", "Al", "Al", "Al", "Al", "Al", "Al", "Al", "N", "N", "N", "N", "N", "N", "N", "N", "Al", "Al", "Al", "Al", "Al", "Al", "Al", "Al", "N", "N", "N", "N", "N", "N", "N", "N", "Al", "Al", "Al", "Al", "Al", "Al", "Al", "Al", "N", "N", "N", "N", "N", "N", "N", "N", "Al", "Al", "Al", "Al", "Al", "Al", "Al", "Al", "N", "N", "N", "N", "N", "N", "N", "N", "Al", "Al", "Al", "Al", "Al", "Al", "Al", "Al", "N", "N", "N", "N", "N", "N", "N", "N", "Al", "Al", "Al", "Al", "Al", "Al", "Al", "Al", "N", "N", "N", "N", "N", "N", "N", "N", "Al", "Al", "Al", "Al", "Al", "Al", "Al", "Al", "N", "N", "N", "N", "N", "N", "N", "N", "Al", "Al", "Al", "Al", "Al", "Al", "Al", "Al", "Pt", "Pt", "Pt", "Pt", "Pt", "Si", "Si", "Si", "Nb", "Nb", "Nb", "Nb", "Nb", "Nb", "Si", "Si", "Si", "Pt", "Pt", "Pt", "Pt", "Pt", "Pt", "Si", "Si", "Si", "Nb", "Nb", "Nb", "Nb", "Nb", "Nb", "Si", "Si", "Si", "Pt", "Pt", "Pt", "Pt", "Pt", "Pt", "Si", "Si", "Si", "Nb", "Nb", "Nb", "Nb", "Nb", "Nb", "Si", "Si", "Si", "Pt", "Pt", "Pt", "Pt", "Pt", "Pt", "Si", "Si", "Si", "Nb", "Nb", "Nb"], "cartesian_positions_angstrom": [[2.601, 3.539, -14.846], [2.601, 7.216, -14.852], [2.474, -0.005, -14.687], [0.816, 5.374, -14.711], [0.602, 1.655, -14.516], [0.605, 9.099, -14.497], [4.59, 5.379, -14.398], [4.494, 1.714, -13.932], [4.496, 9.041, -13.927], [0.19, 3.666, -13.204], [0.203, 7.083, -13.203], [0.125, 10.746, -12.419], [2.785, 5.386, -12.39], [3.834, 0.02, -12.329], [2.086, 8.624, -12.351], [2.036, 2.094, -12.348], [4.39, 7.552, -11.978], [4.35, 3.183, -11.96], [5.51, 5.367, -11.861], [3.255, 0.011, -10.485], [1.605, 2.628, -10.251], [0.064, 0.015, -10.23], [1.605, 8.134, -10.249], [4.673, 8.025, -10.229], [4.678, 2.749, -10.202], [6.071, 5.377, -10.152], [2.939, 5.377, -10.14], [4.755, 9.839, -9.721], [0.027, 1.798, -9.713], [1.612, 9.912, -9.722], [0.066, 7.206, -9.68], [1.45, 4.419, -9.657], [3.161, 1.79, -9.651], [3.066, 7.16, -9.629], [4.504, 4.518, -9.543], [4.678, 9.858, -7.811], [1.599, 9.89, -7.805], [6.207, 1.796, -7.786], [0.022, 7.183, -7.769], [3.124, 1.77, -7.77], [1.502, 4.462, -7.744], [3.11, 7.176, -7.733], [4.611, 4.484, -7.686], [0.022, 0.006, -7.207], [4.672, 8.068, -7.181], [1.548, 2.673, -7.177], [1.566, 8.092, -7.179], [3.139, 10.75, -7.164], [6.187, 5.388, -7.158], [4.667, 2.682, -7.154], [3.051, 5.383, -7.148], [0.008, -0.002, -5.295], [3.119, -0.002, -5.273], [1.557, 2.682, -5.275], [6.202, 5.386, -5.262], [4.662, 2.684, -5.262], [3.086, 5.384, -5.255], [1.553, 8.082, -5.277], [4.664, 8.074, -5.278], [4.671, 9.861, -4.68], [1.558, 9.866, -4.68], [6.216, 1.787, -4.68], [4.648, 4.486, -4.681], [3.109, 1.791, -4.675], [1.541, 4.479, -4.676], [6.215, 7.178, -4.679], [3.105, 7.179, -4.682], [4.659, 9.863, -2.781], [1.553, 9.863, -2.781], [6.212, 1.793, -2.781], [4.659, 4.483, -2.781], [3.106, 1.793, -2.781], [1.553, 4.483, -2.781], [6.212, 7.173, -2.781], [3.106, 7.173, -2.781], [0.0, 0.0, -2.193], [3.106, 0.0, -2.193], [1.553, 2.69, -2.193], [6.212, 5.38, -2.193], [4.659, 2.69, -2.193], [3.106, 5.38, -2.193], [1.553, 8.069, -2.193], [4.659, 8.069, -2.193], [0.0, 0.0, -0.294], [3.106, 0.0, -0.294], [1.553, 2.69, -0.294], [6.212, 5.38, -0.294], [4.659, 2.69, -0.294], [3.106, 5.38, -0.294], [1.553, 8.069, -0.294], [4.659, 8.069, -0.294], [4.659, 9.863, 0.294], [1.553, 9.863, 0.294], [6.212, 1.793, 0.294], [4.659, 4.483, 0.294], [3.106, 1.793, 0.294], [1.553, 4.483, 0.294], [6.212, 7.173, 0.294], [3.106, 7.173, 0.294], [4.659, 9.863, 2.193], [1.553, 9.863, 2.193], [6.212, 1.793, 2.193], [4.659, 4.483, 2.193], [3.106, 1.793, 2.193], [1.553, 4.483, 2.193], [6.212, 7.173, 2.193], [3.106, 7.173, 2.193], [0.0, 0.0, 2.781], [3.106, 0.0, 2.781], [1.553, 2.69, 2.781], [6.212, 5.38, 2.781], [4.659, 2.69, 2.781], [3.106, 5.38, 2.781], [1.553, 8.069, 2.781], [4.659, 8.069, 2.781], [0.003, 0.007, 4.672], [3.101, 0.007, 4.677], [1.55, 2.694, 4.682], [6.216, 5.369, 4.682], [4.661, 2.688, 4.688], [3.1, 5.37, 4.686], [1.549, 8.066, 4.673], [4.657, 8.066, 4.675], [4.661, 9.869, 5.248], [1.549, 9.86, 5.261], [6.218, 1.795, 5.287], [4.66, 4.482, 5.279], [3.099, 1.802, 5.279], [1.55, 4.472, 5.303], [6.21, 7.16, 5.262], [3.1, 7.165, 5.26], [4.664, 9.874, 7.128], [1.546, 9.85, 7.153], [6.204, 7.151, 7.154], [3.094, 1.808, 7.179], [3.096, 7.162, 7.151], [4.661, 4.487, 7.178], [0.012, 1.792, 7.194], [1.551, 4.465, 7.235], [3.107, 0.001, 7.715], [4.653, 8.082, 7.7], [4.661, 2.692, 7.768], [1.538, 8.052, 7.736], [3.117, 5.384, 7.772], [-0.003, -0.009, 7.763], [6.201, 5.377, 7.803], [1.55, 2.667, 7.859], [3.096, 0.011, 9.582], [4.648, 8.114, 9.558], [4.671, 2.703, 9.638], [1.516, 8.039, 9.631], [0.012, 10.731, 9.67], [3.14, 5.394, 9.691], [6.208, 5.382, 9.735], [1.549, 2.665, 9.859], [1.581, 9.838, 10.173], [3.13, 7.272, 10.251], [3.196, 1.746, 10.34], [4.629, 9.876, 10.311], [1.568, 4.514, 10.26], [6.138, 7.208, 10.274], [4.677, 4.445, 10.388], [6.118, 1.732, 10.4], [2.869, 5.764, 12.253], [2.966, 9.324, 12.343], [4.567, 0.91, 12.432], [5.209, 7.579, 12.632], [4.555, 3.685, 12.855], [2.305, 0.732, 13.09], [1.526, 7.565, 12.984], [2.255, 3.637, 13.291], [0.226, 9.907, 13.174], [0.297, 5.342, 13.571], [0.331, 2.098, 13.83], [3.538, 5.697, 14.94], [3.52, 2.029, 15.081], [3.544, 9.255, 14.98], [5.378, 7.486, 15.067], [5.367, 0.224, 15.256], [5.313, 3.867, 15.32], [1.5, 7.489, 15.426], [1.52, 0.179, 15.682], [1.53, 3.905, 15.738], [5.845, 9.174, 16.83], [5.878, 2.039, 16.84], [5.867, 5.722, 16.764], [1.97, 9.151, 17.256], [1.993, 2.028, 17.265], [1.988, 5.738, 17.228], [3.846, 7.435, 17.466], [3.842, 0.234, 17.491], [3.833, 3.857, 17.509], [0.74, 7.439, 18.946], [0.723, 0.235, 18.915], [0.724, 3.871, 18.895], [5.08, 9.214, 19.144], [5.081, 2.05, 19.144], [5.08, 5.647, 19.099], [2.755, 9.224, 19.587], [2.727, 2.053, 19.579], [2.749, 5.643, 19.568], [4.616, 7.419, 20.759], [4.612, 0.248, 20.743], [4.613, 3.855, 20.732], [2.283, 7.427, 21.198], [2.271, 0.25, 21.189], [2.272, 3.852, 21.177], [0.426, 9.206, 21.379], [0.421, 2.047, 21.382], [0.424, 5.642, 21.353], [3.508, 9.204, 22.858], [3.515, 2.052, 22.78], [3.508, 5.646, 22.859], [5.372, 7.424, 23.071], [5.356, 0.222, 23.052], [5.358, 3.877, 23.044], [1.49, 7.421, 23.499], [1.492, 0.216, 23.501], [1.488, 3.88, 23.49], [5.845, 9.202, 24.676], [5.85, 2.05, 24.555], [5.84, 5.648, 24.683], [1.96, 9.176, 25.187], [1.991, 2.049, 24.954], [1.96, 5.672, 25.187], [3.814, 7.423, 25.378], [3.829, 0.19, 25.34], [3.829, 3.899, 25.336]]}}], "notes_on_the_results": {"notes": ["the search could add or remove atoms at the chemical potentials given, as if from a reservoir, and the interface energy includes what that gained; had the two crystals been their only source, with pure elements left over, the same cells would give 2.80 J/m², or less if those elements reacted in turn"]}, "run_times": ["structure search with the learned potential PET-MAD (228 atoms): 1,649 s on 16 vCPUs (AMD EPYC).", "r²SCAN relaxation in our DFT code (228 atoms): 371 s on 16 vCPUs (AMD EPYC).", "r²SCAN single point in our DFT code (228 atoms): 3,813 s on 16 vCPUs (Intel Xeon)."]}